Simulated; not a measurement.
{"formula": "NpHTeI", "space_group": "R3m", "property": "orbital make-up of the electronic states", "method": {"name": "r²SCAN+rVV10, with Löwdin's projections of the states", "program": "our DFT code", "known_error": "In our tests on 61 crystals, our DFT code and VASP agreed within 0.05 eV on a centre and 1 point on a share nine times in ten, but another choice of orbitals often changes a share by 10 to 60% of itself, and typically moves a centre by 0.1 eV, or by 0.3 for an early metal's d and 0.7 for a metal's p."}, "notes": ["Our DFT code projects the states on free atoms' orbitals, made orthogonal by Löwdin's method, and our own script averages over energy, so counts and shares are approximate.", "A shell's centre is the mean energy of the middle 80% of its filled states, over all its element's atoms, and its marks are the means around their 10% and 90% points. Its count includes its share of the bonds, so a formally empty shell has one too.", "Energies are from the Fermi level, and states are counted down to −12 eV, or −17 for Np 6d, Te 5s, Te 5p and I 5p. A shell may have gaps between its marks, so its centre is a mean and needn't be a level. Weight in a distant band can pull a mark far out, and the centre too.", "In reality the 5f states of Np are much changed by spin–orbit coupling and by correlation, which are left out, so their figures are only a rough guide.", "Densities of states are of both spins, and are converged to about 5%, except beside narrow peaks and in dips. Those at the Fermi level are averaged over about 0.1 eV, so beside a steep edge they take in its tail.", "The rest of the states lies in shells that aren't named, such as most elements' outer s, or in no orbital, as between the atoms. Most metals' empty p shells aren't projected on, so their neighbours' counts and shares take in part of that weight.", "The d shell of Np is wide enough to take in part of the neighbours' states, so its weight in the filled states and at the Fermi level can be too high.", "These states are calculated without spin–orbit coupling, which would split I 5p and Te 5p.", "The remaining notes are on the crystal's structure and ground state.", "A partly filled 5f shell has several states in r²SCAN, and a calculation can end in one that is up to 0.1 eV per atom above the lowest, with another gap and another ranking of the magnetic orders. In our tests, r²SCAN's volumes for metals with moments on uranium, plutonium or americium ran from 6% too small to 15% too large.", "The ground state's moments on neptunium are the spins alone, without the orbital moments that spin–orbit coupling brings. The real moments on neptunium, and their order, may be quite different, and in many such metals they vanish.", "DFT can miss strong correlation in the 5f bands of neptunium, so the real states at the Fermi level may be quite different.", "r²SCAN+rVV10 can give a metal moments that are too large, or that the real one lacks, and can choose the wrong order."], "caution": "The crystal's structure or ground state is in some doubt; see the notes after the results.", "values": {"filled_shells": {"Np 6d": {"electrons_per_atom": 2.4, "centre_eV": null, "lower_mark_eV": null, "upper_mark_eV": -0.8}, "Np 5f": {"electrons_per_atom": 4.0, "centre_eV": -0.56, "lower_mark_eV": -1.6, "upper_mark_eV": -0.2}, "H 1s": {"electrons_per_atom": 1.1, "centre_eV": -3.37, "lower_mark_eV": -4.7, "upper_mark_eV": -1.5}, "Te 5s": {"electrons_per_atom": 1.7, "centre_eV": -10.02, "lower_mark_eV": -10.5, "upper_mark_eV": -7.8}, "Te 5p": {"electrons_per_atom": 4.1, "centre_eV": -1.46, "lower_mark_eV": -3.2, "upper_mark_eV": -0.5}, "I 5p": {"electrons_per_atom": 5.0, "centre_eV": -2.53, "lower_mark_eV": -4.0, "upper_mark_eV": -1.3}}, "states_at_the_fermi_level_per_eV_per_atom": 0.43, "mean_states_per_eV_per_atom_in_ranges_from_the_fermi_level": {"−1.5 to 0 eV": 1.24, "−0.3 to 0 eV": 1.23, "0 to 0.3 eV": 0.32, "0 to 1.5 eV": 0.21}, "shares_at_the_fermi_level_percent": {"Np 5f": 67, "Te 5p": 18, "I 5p": 7, "Np 6d": 6, "the rest": 1}, "states_at_the_fermi_level_per_eV_per_atom_of_its_element": {"Np 6d": 0.1, "Np 5f": 1.16, "H 1s": 0.007, "Te 5s": 0.006, "Te 5p": 0.31, "I 5p": 0.12}}, "structure": {"cell": {"a": 3.973, "c": 23.093}, "sites": [["Np", "3a", 0, 0, 0], ["H", "3a", 0, 0, 0.33], ["Te", "3a", 0, 0, 0.7565], ["I", "3a", 0, 0, 0.5713]], "relaxed_in": "r²SCAN+rVV10", "starting_structure": "a calculated one from the Alexandria database"}, "ground_state": {"method": "r²SCAN+rVV10", "program": "our DFT code", "energy_above_hull_meV_per_atom": 134, "magnetic_order": "ferromagnetic", "kind_of_order_is_decided_in_this_method": false}, "notes_on_the_results": {"notes": ["Part of Np 6d lies far down, among the s bands, which pull its lower mark down to −9.3 eV, and can pull its centre too, which comes out at −3.08 eV, so neither is given as a value.", "Within 1.5 eV of the Fermi level the density of states, per eV and atom and averaged over about 0.1 eV, is highest (1.83) at −0.45 eV. It stays above half of that from −0.72 to −0.12 eV. Unaveraged, it is under 0.002, as in a gap or a very light band, from about +0.77 to +1.37 eV.", "The remaining notes are on the crystal's structure and ground state.", "The magnetic order is undecided, since an order that lay near or below parallel spins in rougher runs has no final run on this structure."]}, "run_times": {"this_property": ["Our DFT code, r²SCAN+rVV10 single point with density of states (16 atoms, 150 k-points, 810-point k-mesh for the density of states, spin-polarised): 10 min on 16 vCPUs (AMD EPYC)."]}}